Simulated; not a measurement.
{"formula": "TaFe4Ni", "space_group": "F-43m", "property": "electric field gradients and quadrupole couplings", "method": {"name": "r²SCAN", "program": "dft", "known_error": "In our tests on 74 crystals, none a known magnet or with a U, 83 quadrupole couplings lay typically 10% from the measured ones, but small ones can be far off, and in four salts with nearly degenerate d orbitals Fe's Mössbauer splittings were mostly 1.6 to 3 times too large."}, "notes": ["The gradients are for atoms at rest. Vzz is the tensor's principal value of largest size.", "Spin–orbit coupling is left out, which can move the gradients at and beside Ta. In our tests it moved some heavy elements' by next to nothing, and Bi's in Bi₂Se₃ by over half.", "The gradients are those of the magnetic state, whose order, uneven filling of the orbitals or slight distortion can give a site a gradient or an asymmetry that the structure's symmetry forbids. Where it makes a site's atoms differ, the largest is given.", "The remaining notes are on the crystal's structure and ground state.", "r²SCAN puts the magnetic metals Cr, Fe and Co too low in energy beside many of their compounds, so one that has been made can seem unstable, most of all where that element is among its competing phases.", "r²SCAN can give a metal moments that are too large, or that the real one lacks, and can choose the wrong order."], "values": {"sites": {"Ta": {"Vzz_1e21_V_per_m2": 0.0}, "Fe": {"Vzz_1e21_V_per_m2": -5.93, "asymmetry": 0.0, "Vzz_axis": "along ⟨111⟩"}, "Ni": {"Vzz_1e21_V_per_m2": 0.0}}}, "structure": {"cell": {"a": 6.695}, "sites": [["Ta", "4a", 0, 0, 0], ["Fe", "16e", 0.6255, 0.6255, 0.6255], ["Ni", "4c", 0.25, 0.25, 0.25]], "relaxed_in": "r²SCAN", "starting_structure": "a calculated one from the Alexandria database"}, "ground_state": {"method": "r²SCAN", "program": "dft", "energy_above_hull_meV_per_atom": 130, "magnetic_order": "ferrimagnetic"}, "notes_on_the_results": {"notes": ["Among the atoms of Fe, Vzz lies along 4 different directions.", "By Löwdin's projections, Fe's d orbitals hold 6.80 electrons, and dxy + dx²−y² − (dxz + dyz)/2 − dz² is −0.08, with z along the axis of Vzz. These counts move charge from anions to cations, so they compare only between sites with like neighbours, and to about 0.03 electron. A positive imbalance makes Vzz more positive, but uneven p orbitals, which aren't counted, often outweigh it."]}, "run_times": {"this_property": ["r²SCAN single point with electric field gradients, 2 runs (6 atoms, spin-polarised): 72 s (14×14×14 k-mesh) and 1.7 min (17×17×17 k-mesh) on 4 vCPUs (AMD EPYC).", "r²SCAN single point (6 atoms, 11×11×11 k-mesh, spin-polarised): 54 s on 4 vCPUs (AMD EPYC).", "Together these used 15 vCPU-minutes."]}}